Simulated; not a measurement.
{"formula": "BaP4O11", "space_group": "P2_1/c", "property": "elastic stiffness", "method": {"name": "r²SCAN, from the stresses under strains of about 1% with the atoms relaxed, at 0 K", "program": "dft", "known_error": "In our tests of r²SCAN on semiconductors and insulators without moments, the bulk modulus was typically 6% from the measured one (167 crystals), and the shear modulus 4%, mostly too high (57)."}, "notes": ["The constants are the independent ones, in Voigt's notation, with x along a and y in the plane of a and b.", "The remaining notes are on the crystal's structure and ground state.", "The gap in r²SCAN is typically 20 to 30% too narrow, by our tests."], "caution": "Some of these results are doubtful; see the notes after them.", "structure": {"cell": {"a": 9.377, "b": 12.836, "c": 13.034, "beta": 133.67}, "sites": [["Ba", "4e", 0.0379, 0.0178, 0.2688], ["P", "4e", 0.3391, 0.2119, 0.9199], ["P", "4e", 0.3831, 0.6657, 0.6108], ["P", "4e", 0.3882, 0.6676, 0.2748], ["P", "4e", 0.4964, 0.0008, 0.6922], ["O", "4e", 0.1919, 0.2042, 0.3435], ["O", "4e", 0.2141, 0.6108, 0.4842], ["O", "4e", 0.2225, 0.6141, 0.2401], ["O", "4e", 0.306, 0.5187, 0.0467], ["O", "4e", 0.287, 0.1005, 0.8943], ["O", "4e", 0.3104, 0.7495, 0.6557], ["O", "4e", 0.3173, 0.5217, 0.7697], ["O", "4e", 0.4585, 0.0963, 0.7552], ["O", "4e", 0.4814, 0.2373, 0.089], ["O", "4e", 0.4592, 0.0967, 0.2071], ["O", "4e", 0.5057, 0.7352, 0.5966]], "relaxed_in": "r²SCAN", "starting_structure": "a calculated one from the Materials Project"}, "values": {"bulk_modulus_GPa": null, "shear_modulus_GPa": null, "young_modulus_GPa": null, "poisson_ratio": null, "elastically_stable": null, "elastic_constants_GPa": {"C11": 36.5, "C12": 11.2, "C13": 42.9, "C22": 35.5, "C23": 12.5, "C33": 51.9, "C44": 17.6, "C55": 13.2, "C66": 16.9, "C15": -5.0, "C25": -6.1, "C35": -9.9, "C46": 1.5}, "density_g_per_cm3": 2.56}, "ground_state": {"method": "r²SCAN", "program": "dft", "energy_above_hull_meV_per_atom": 5, "magnetic_order": "none"}, "notes_on_the_results": {"notes": ["Hill's mean would give a bulk modulus of 17.7 GPa and a shear modulus of 6.7 GPa. Those may be far off, and don't count as results, since a strain in the proportions ε₁ = 1, ε₂ = −0.1, ε₃ = −0.9, ε₅ = −0.3 costs too little to tell whether the crystal is mechanically stable.", "The constants are rough, as the different strains' results disagree by up to 3 GPa.", "The remaining notes are on the crystal's structure and ground state.", "Learned potentials relaxed some other structures of this formula and put them higher, and DFT didn't calculate them, so one may still be lower."]}, "run_times": {"this_property": ["r²SCAN relaxation in a fixed cell for the elastic constants, 9 runs (64 atoms, 3×3×3 k-mesh): from 18 s (1 step) to 2.9 min (8 steps) on 16 vCPUs (Intel Xeon), summing to 17 min."]}}